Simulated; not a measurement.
{"formula": "MgGeP", "space_group": "P-3m1", "property": "plasma frequency and Fermi velocity", "method": {"name": "r²SCAN", "program": "The DFT code and BoltzTraP2 26.3.1", "known_error": "In our tests on 28 metals, its plasma frequencies missed the measured ones by 13% in the median and were mostly too high, most of all in the magnets Fe and FeSn, at 1.7 and 2.6 times the measured."}, "notes": ["BoltzTraP2 interpolated the bands from 1145 irreducible k-points. The sums over the Fermi surface are at 300 K, without spin–orbit coupling. The plasma frequency is Drude's, unscreened. All electrons are taken to have one mean free path λ, which isn't calculated. Correlations that make electrons heavier are left out."], "caution": "Some of these results are doubtful; see the notes after them.", "values": {"plasma_frequency_eV": 0.88, "rms_fermi_velocity_1e5_m_per_s": 3.35, "resistivity_times_mean_free_path_1e-16_ohm_m2": 261, "lowest_plasma_frequency_eV": 0.61, "highest_plasma_frequency_eV": 0.98, "resistivity_times_mean_free_path_along_best_axis_1e-16_ohm_m2": 241, "resistivity_times_mean_free_path_along_worst_axis_1e-16_ohm_m2": 312}, "structure": {"cell": {"a": 4.247, "c": 8.658}, "sites": [["Mg", "2d", "1/3", "2/3", 0.1279], ["Ge", "2d", "1/3", "2/3", 0.5468], ["P", "2d", "1/3", "2/3", 0.816]], "relaxed_in": "r²SCAN", "starting_structure": "a calculated one from the Alexandria database"}, "ground_state": {"method": "r²SCAN", "program": "dft", "energy_above_hull_meV_per_atom": 109, "magnetic_order": "none"}, "notes_on_the_results": {"notes": ["The plasma frequency is 0.98 eV in the ab plane and 0.61 along c, with a root mean square of 0.88. On their own k-mesh, these sums have 0.059 states per eV and atom at the Fermi level.", "The resistivity times λ is 241 × 10⁻¹⁶ Ω m² in the ab plane and 312 along c, with a harmonic mean of 261.", "In this method it has few carriers, whose number rests on a slight overlap of the bands, so these figures are only rough.", "The remaining notes are on the crystal's structure and ground state.", "The crystal's relaxation began in space group C2/m with 6 atoms in the primitive cell, and ended within 0.03 Å of the higher symmetry of space group P-3m1."]}, "run_times": {"this_property": ["r²SCAN single point with band energies (6 atoms, 324 k-points, bands at 164 k-points): 16 s on 4 vCPUs (Intel Xeon).", "r²SCAN single point with band energies, 4 runs (6 atoms, 324 k-points): from 8 s (bands at 320 k-points) to 14 s (bands at 1,145 k-points) on 16 vCPUs (AMD EPYC), summing to 40 s.", "BoltzTraP2, band interpolation and Boltzmann transport, 3 runs (6 atoms, 2 bands): from 2 s (164 irreducible k-points) to 5 s (1,145 irreducible k-points) on 4 vCPUs (Intel Xeon), summing to 9 s.", "Together these used 12 vCPU-minutes."]}}